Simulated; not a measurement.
{"formula": "RuPtGa2", "space_group": "P4/mmm", "property": "Bader charges", "method": {"name": "r²SCAN, with Bader's analysis of the density", "program": "our DFT code", "known_error": "In our tests on over 100 crystals, our DFT code's and VASP's mean charges of an element differed by 0.01 e in the median, and by about 0.3 e at most, in perchlorates, where our DFT code's match a calculation with all the electrons."}, "notes": ["A Bader charge is not an oxidation state: in a salt it's usually smaller, and in an alloy it also counts how the atoms share the space.", "Our own script averages the atoms' charges, and gives any maximum of the density on a bond between two like atoms of a non-metal or metalloid to those atoms.", "Electrons between the atoms, as in an electride, count as an atom's unless the density has a maximum there.", "The values leave out spin–orbit coupling."], "caution": "The crystal's structure or ground state is in some doubt; see the notes after the results.", "values": {"mean_charges_e": {"Ru": -0.58, "Pt": -0.87, "Ga": 0.72}, "mean_basin_volumes_Å3": {"Ru": 16.1, "Pt": 18.7, "Ga": 10.6}}, "structure": {"cell": {"a": 3.077, "c": 5.929}, "sites": [["Ru", "1a", 0, 0, 0], ["Pt", "1b", 0, 0, 0.5], ["Ga", "2h", 0.5, 0.5, 0.2355]], "relaxed_in": "r²SCAN", "starting_structure": "a calculated one from the Alexandria database"}, "ground_state": {"method": "r²SCAN", "program": "our DFT code", "energy_above_hull_meV_per_atom": 49, "magnetic_order": "none"}, "notes_on_the_results": {"notes": ["The remaining notes are on the crystal's structure and ground state.", "Another structure of this formula, one from Alexandria in space group P4/mmm too but with its atoms arranged differently, lies 19 meV per atom below the crystal."]}, "run_times": {"this_property": ["Our DFT code, r²SCAN single point with Bader charges (4 atoms, 3,600 k-points): 33 s on 4 vCPUs (Intel Xeon)."]}}